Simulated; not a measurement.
{"material": "amorphous Ge₃₁Te₃₇Se₃₂", "family": "selector and phase-change alloys", "design": {"base": "Se", "second": "Ge", "second_percent": 31, "third": "Te", "third_percent": 37, "fourth": null, "fourth_percent": 0}, "nominal_atomic_percent": {"Ge": 31.0, "Se": 32.0, "Te": 37.0}, "method": "One cell of this glass, which learned potentials quenched from the melt and DFT then relaxed. One cell's values scatter about the glass's. The melts were cooled under a load, which was chosen to bring six trial glasses near their measured densities. So fast a quench leaves more disorder than a real glass has, and the composition may really crystallise or unmix. VASP then calculated the cells in r²SCAN+rVV10 at one k-point, without spin. A learned potential proposes how the ions follow a strain or a field, and directions in which it slides are pinned. That can leave one cell's modulus a fifth too high. The moduli are Voigt's averages, an upper bound. Neighbours are counted within 0.4 Å of the sum of their covalent radii but not across four-membered rings, and their means are over the atoms. The mean bond length averages each kind of bond's median. The formation energy is from the elements' crystals and molecules, with no correction. The electrons' responses are plain r²SCAN's. The spectrum is of independent electrons on a finer mesh, with the empty bands raised by HSE06's shift. Tauc's line is fitted where α is 100,000 to 400,000 per cm. The index is at 1550 nm, from that spectrum alone. The index leaves out the defects' absorption, below the Tauc gap or under 0.25 eV in r²SCAN. A nearly gapless cell's index can be a fifth from the others'.", "check_against_measurements": {"summary": "Against measurements on chalcogenide films and glasses, this method's mean error, and its root-mean-square error in a change, were: density 3% low and 4% (32 cases, and 1 with no value); Young's modulus 14% low and 20% (32 cases); index 7% high and 11% (18 cases); dielectric constant κ 4% high and 24% (8 cases, and 2 with no value); Tauc gap 22% low and 29% (27 cases). Over amorphous materials of all sorts, they were 1% high and 2% for 50 bond lengths, and 1% high and 13% for 53 coordination numbers. Between like materials the Tauc gap did no better than predicting no change. There were too few cases to judge dielectric constant κ. No formation energy or thermal conductivity was compared.", "properties": {"density": {"bar": "met", "least_change_taken_as_resolved": "10%"}, "Young's modulus": {"bar": "missed, with an error in a change of 20%, against a bar of 13% and 44% for predicting no change", "least_change_taken_as_resolved": "22%"}, "refractive index": {"bar": "missed, with an error in a change of 11%, against a bar of 3.5% and 22% for predicting no change", "least_change_taken_as_resolved": "13%"}, "mean bond length": {"bar": "missed, with an error in a change of 2.7% among films, against a bar of 2% and 22% for predicting no change", "least_change_taken_as_resolved": "4%"}, "mean coordination number": {"bar": "missed, with an error in a change of 13% (15% among films), against a bar of 10% and 69% for predicting no change", "least_change_taken_as_resolved": "17%"}}, "failed": {"Tauc gap, between like materials": "an error in a change of 29%, against a bar of 9% and 24% for predicting no change"}}, "atoms_in_the_cell": {"Ge": 31, "Se": 32, "Te": 37}, "density_g_per_cm3": 4.866, "youngs_modulus_gpa": 18.39, "mean_coordination": 2.58, "mean_bond_length_angstrom": 2.52, "formation_energy_ev_per_atom": -0.065, "refractive_index": 3.196, "tauc_gap_ev": 0.95, "bulk_modulus_gpa": 13.804, "shear_modulus_gpa": 7.195, "hse06_gap_between_levels_at_gamma_ev": 1.154, "failures": ["It gave no response to a field. The electrons didn't reach self-consistency."], "structure_from_the_learned_potential": {"cubic_cell_side_angstrom": 14.791, "positions_angstrom": {"Ge": [[12.058, 5.718, 1.758], [8.285, 10.723, 4.931], [0.376, 10.257, 3.41], [13.845, 3.901, 9.991], [8.553, 6.718, 10.851], [10.145, 12.933, 2.318], [12.874, 13.909, 8.752], [1.647, 13.371, 4.813], [11.976, 10.357, 9.55], [1.462, 10.079, 12.828], [5.334, 4.971, 12.698], [10.118, 9.047, 8.226], [5.005, 11.733, 14.424], [8.597, 5.155, 14.227], [1.697, 2.758, 3.576], [11.373, 13.595, 11.802], [8.997, 14.194, 5.315], [6.656, 8.126, 7.19], [1.887, 3.641, 12.272], [1.62, 5.294, 5.468], [13.734, 12.957, 12.18], [5.632, 0.603, 9.161], [5.372, 3.879, 1.704], [13.359, 7.216, 4.346], [12.52, 2.11, 1.586], [3.877, 10.363, 5.975], [11.681, 6.196, 11.88], [14.437, 3.833, 13.446], [2.613, 9.794, 1.429], [4.192, 13.559, 6.634], [12.44, 14.723, 0.279]], "Se": [[13.198, 9.086, 2.815], [11.301, 6.129, 4.175], [3.084, 5.477, 13.225], [1.712, 2.995, 6.017], [2.23, 8.755, 3.516], [6.275, 9.303, 5.085], [10.836, 3.639, 1.035], [3.986, 12.759, 4.373], [9.821, 4.647, 11.998], [10.032, 6.544, 8.308], [11.272, 0.35, 10.019], [1.439, 4.05, 9.962], [10.591, 0.226, 13.56], [11.915, 12.059, 7.681], [4.55, 11.676, 7.975], [5.454, 4.504, 10.349], [0.182, 5.617, 3.59], [1.976, 14.4, 6.935], [7.631, 12.531, 6.312], [14.677, 3.031, 0.892], [12.867, 6.109, 9.824], [12.142, 12.503, 1.133], [0.283, 11.517, 5.417], [12.702, 1.862, 3.977], [5.608, 0.68, 6.763], [1.11, 11.63, 1.607], [7.58, 0.327, 3.635], [10.978, 13.218, 4.493], [4.923, 10.191, 1.434], [2.036, 8.399, 14.409], [0.009, 13.298, 10.097], [10.406, 8.16, 11.807]], "Te": [[6.764, 7.039, 13.301], [12.908, 2.475, 11.91], [3.101, 0.457, 9.867], [9.097, 0.417, 1.58], [4.199, 8.288, 10.317], [3.275, 0.094, 1.285], [10.544, 2.971, 4.934], [13.571, 6.32, 13.659], [6.971, 13.973, 12.336], [9.978, 7.257, 0.68], [7.069, 11.244, 12.955], [1.5, 8.877, 10.528], [6.067, 2.909, 14.161], [0.59, 0.265, 3.14], [7.567, 4.358, 3.087], [8.015, 5.926, 6.866], [4.114, 7.638, 7.585], [7.922, 7.018, 2.568], [9.695, 1.256, 6.936], [5.846, 13.994, 0.611], [13.688, 10.475, 12.961], [13.86, 8.384, 6.616], [3.647, 5.829, 1.895], [13.82, 0.905, 7.078], [0.718, 6.443, 7.661], [10.306, 9.314, 5.62], [10.09, 11.473, 11.256], [8.367, 11.02, 2.329], [14.759, 14.536, 13.959], [4.138, 5.782, 4.653], [7.034, 2.489, 10.27], [2.858, 12.284, 13.021], [7.532, 13.685, 9.612], [7.669, 9.583, 9.058], [12.676, 3.269, 7.787], [3.24, 1.348, 12.424], [4.361, 1.823, 3.173]]}}, "structure_relaxed_by_dft": {"cubic_cell_side_angstrom": 14.8, "positions_angstrom": {"Ge": [[12.046, 5.605, 1.779], [8.281, 10.702, 4.954], [0.299, 10.174, 3.375], [13.862, 4.121, 9.983], [8.609, 6.743, 10.851], [10.075, 12.887, 2.258], [12.872, 14.044, 8.726], [1.642, 13.28, 4.792], [12.086, 10.544, 9.469], [1.416, 10.142, 12.784], [5.369, 4.891, 12.689], [10.221, 9.111, 8.249], [5.021, 11.654, 14.391], [8.625, 5.125, 14.218], [1.789, 2.716, 3.568], [11.316, 13.667, 11.804], [8.968, 14.193, 5.29], [6.75, 8.143, 7.284], [1.825, 3.699, 12.387], [1.7, 5.291, 5.43], [13.647, 12.983, 12.172], [5.702, 0.678, 9.203], [5.375, 3.76, 1.619], [13.333, 7.109, 4.342], [12.496, 2.06, 1.673], [3.886, 10.225, 6.094], [11.707, 6.321, 11.947], [14.398, 3.884, 13.53], [2.574, 9.789, 1.393], [4.164, 13.461, 6.706], [12.393, 14.732, 0.3]], "Se": [[13.139, 8.966, 2.794], [11.252, 6.062, 4.203], [3.165, 5.454, 13.341], [1.881, 2.997, 6.024], [2.162, 8.67, 3.44], [6.298, 9.244, 5.139], [10.776, 3.551, 1.118], [3.988, 12.704, 4.417], [9.934, 4.683, 12.004], [10.157, 6.583, 8.389], [11.252, 0.418, 10.026], [1.452, 4.343, 10.118], [10.558, 0.295, 13.567], [11.863, 12.219, 7.61], [4.561, 11.572, 8.051], [5.456, 4.547, 10.321], [0.15, 5.488, 3.629], [1.891, 14.152, 6.985], [7.572, 12.532, 6.275], [14.625, 3.041, 0.956], [12.93, 6.368, 9.921], [12.079, 12.48, 1.061], [0.198, 11.473, 5.354], [12.775, 1.822, 4.064], [5.528, 0.606, 6.775], [1.052, 11.61, 1.612], [7.611, 0.404, 3.618], [10.926, 13.21, 4.427], [4.888, 10.148, 1.427], [2.004, 8.446, 14.337], [14.714, 13.205, 10.08], [10.377, 8.245, 11.88]], "Te": [[6.765, 6.981, 13.348], [12.977, 2.57, 11.858], [3.153, 0.979, 9.65], [9.074, 0.38, 1.509], [4.184, 8.15, 10.472], [3.225, 14.739, 1.235], [10.624, 2.956, 5.029], [13.603, 6.384, 13.737], [6.911, 13.99, 12.366], [9.993, 7.18, 0.679], [7.119, 11.247, 12.928], [1.502, 8.912, 10.507], [6.1, 2.778, 14.078], [0.677, 0.253, 3.145], [7.583, 4.321, 3.006], [8.14, 6.001, 6.883], [4.188, 7.683, 7.718], [7.972, 7.0, 2.606], [9.703, 1.186, 6.953], [5.85, 13.897, 0.595], [13.647, 10.493, 12.959], [13.932, 8.376, 6.529], [3.675, 5.744, 1.822], [14.051, 1.164, 7.326], [0.803, 6.475, 7.61], [10.337, 9.327, 5.616], [10.09, 11.536, 11.153], [8.307, 10.975, 2.347], [14.692, 14.565, 13.926], [4.194, 5.793, 4.589], [7.146, 2.632, 10.138], [2.836, 12.316, 13.093], [7.519, 13.665, 9.626], [7.763, 9.678, 9.082], [12.649, 3.464, 7.779], [2.961, 1.309, 12.339], [4.366, 1.681, 3.095]]}}, "run_times": ["melt and quench on a learned NEP in LAMMPS, and an anneal on PET-MAD-S 1.6, 6 runs (100 atoms): 683 to 1,074 s each on 4 vCPUs (AMD EPYC, Intel Xeon).", "r²SCAN+rVV10 relaxation in VASP, 6 runs (100 atoms): 460 to 1,414 s each on 16 vCPUs (AMD EPYC, Intel Xeon).", "r²SCAN response to a field in VASP, with no result, 2 runs: 70 to 4,857 s each on 16 vCPUs (AMD EPYC, Intel Xeon).", "r²SCAN+rVV10 elastic constants in VASP, 6 runs (100 atoms): 889 to 1,497 s each on 16 vCPUs (AMD EPYC, Intel Xeon).", "HSE06 levels in VASP, 4 runs (100 atoms): 151 to 220 s each on 16 vCPUs (AMD EPYC, Intel Xeon).", "r²SCAN optical spectrum in VASP, 4 runs (100 atoms): 332 to 620 s each on 16 vCPUs (AMD EPYC, Intel Xeon).", "r²SCAN response to a field in VASP, 2 runs (100 atoms): 1,264 to 1,466 s each on 16 vCPUs (Intel Xeon).", "r²SCAN+rVV10 force constants in VASP, 2 runs (100 atoms): 561 to 608 s each on 16 vCPUs (AMD EPYC, Intel Xeon)."]}